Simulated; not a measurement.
{"title": "Selective deposition: binding and first reactions of HfCp₂Me₂ [bis(cyclopentadienyl)dimethylhafnium] on Si(100)-(2×1), with one H on each dimer atom", "notation": "A star marks what is bound to the surface. Cp is cyclopentadienyl and Me is methyl.", "series": [{"series": "Selective deposition: HfCp₂Me₂ [bis(cyclopentadienyl)dimethylhafnium] on each surface", "what_changes": "the surface"}, {"series": "Selective deposition: each precursor on Si(100)-(2×1), with one H on each dimer atom", "what_changes": "the precursor"}], "method": {"slab": "The slab was cut from the bulk crystal, with 7 atomic layers and an H-capped back. The lowest 2 layers and their H are held. For this record DFT relaxed all but the 32 held atoms of the slab's 80 (Si₅₆H₂₄), in a periodic cell of 10.87 by 10.87 Å at 90° (1.18 nm²) that is 32.5 Å high.", "dft": "Plane-wave PAW DFT, with a cutoff of 510 eV (around which the plane waves fade out), a 2×2 mesh of k-points shifted from Γ by 0.5 and 0.5 of a step, Gaussian smearing of 0.01 eV and a dipole correction. Each gas is one molecule in a box, at the same cutoff. Structures were converged on r²SCAN+rVV10's own forces, to 0.03 eV/Å unless a doubt says otherwise, by our optimiser, in which a learned potential only chooses the next point. Each energy is then a single point with a search for lower electronic states, magnetic ones included. The values in HSE06-D3(BJ), optB88-vdW, rev-vdW-DF2 and ωB97M-V are such single points on r²SCAN+rVV10's structures, and not those methods' own minima or saddles.", "search_for_poses": "Poses of the whole molecule were proposed by the learned potential PET-MAD-S 1.6.0 and another learned potential, from 240 starts and by brief heating. DFT relaxed 6 of the lowest. The bound state is the lowest that stayed whole, of those and of the reactions' own starts, and a lower one may exist.", "search_for_reactions": "The sorts of reaction were chosen by rule, from the molecule's groups and the face's sites. Each was searched with the potential PET-MAD (PET-MAD-S 1.6, learned from r²SCAN without spin), with D3(BJ) added, from many docked starts at a few sites of each kind and from the lowest poses, by climbing from half-made bonds and by driving them. A second search with a learned potential proposed further paths. DFT followed the likeliest paths of the likeliest sorts, going by their tops and by how firmly their products are held. A product is its own path's, and a lower one may lie at another site. A saddle has a negative curvature in DFT, and was followed down on both sides. No barrier was searched for between the gas, the bound state and a path's own start. A lower path, or another reaction altogether, may exist.", "warnings": "The optimiser's points go through the program's interface for dynamics, which can warn of a trajectory's energy whenever the search jumps to an unrelated structure. A real change of electronic state at a given structure shows against its single point, and is then listed as a doubt.", "states": "All of these are r²SCAN+rVV10's, unless a key names another method. An atom's number is its place in the cell, and a bonded neighbour is any atom within about 1.3 times the sum of the covalent radii, which at a saddle can be a mere contact. Energies count from the surface before the step, with any arriving gas far away. An imaginary wavenumber is from DFT's curvature along a direction that the optimiser's model gave, so its size is a lower limit. Bader's charges are left out where their basins were doubtful, and on a slab with covalent bonds between like atoms, where their signs can mislead. Löwdin's are on another scale, and are too positive by the electrons that their orbitals miss, as their mean shows. A slab's gap and edges are those of the whole thin slab at its k-points, surface states and underside included, so they aren't the material's own. Those points omit Γ, so they can overstate even the slab's gap, and serve only to compare states. Where a molecule has no bound empty level, its LUMO is a state of its box. The dipole is the whole cell's, and is positive where its positive end is on top. Lists of vibrations hold the other atoms still, and so can give a smaller imaginary one. Positions are those of the molecule and the atoms that hold it, with the vacuum along +z."}, "known_errors": ["This method's transition states missed our check against measurements: r²SCAN+rVV10 put 18 of 19, mostly of small molecules on silicon and metals, lower against the gas than experiments do, and was off by 0.38 eV on average (76% of their mean size, or 3.7 decades in a rate at 250 °C), and rev-vdW-DF2 by 0.30 eV (59%). A second check judged r²SCAN+rVV10's mean errors by pass marks that we fixed beforehand. Its measurements are mostly of small molecules, and its desorptions mostly of weakly bound ones, near 200 K. The 55 free-energy barriers to desorption from metals were 22% off, mostly too high, which passes, but is no better than guessing one value for all (rev-vdW-DF2 was 30% off, mostly too low, and misses). Without Au and Ag r²SCAN+rVV10's error is 32%, which would miss. The 31 on bare oxides and graphite were 18% off, which passes (rev-vdW-DF2 was 29% off, and misses). The 20 prefactors of desorption were 1.5 decades off, mostly too high, which only just passes, but is no better than guessing one value for all. The 16 free-energy barriers to a first reaction on metals were 26% off, mostly too low, which misses (rev-vdW-DF2 was 26% off, mostly too low, and misses). The 14 free-energy barriers to a layer's decomposition on metals were 51% off, mostly too high, which misses, and is no better than guessing one value for all (rev-vdW-DF2 was 50% off, and misses). The worst was four times too high, in a perfect layer that left its fragments no free site, and 3 more layers gave no value. The 10 chances that a precursor reacts at a collision were 4.2 decades off, too high in 8, which misses, and is no better than guessing one value for all (rev-vdW-DF2 was 4.0 decades off, too high in 8, and misses). About half of those references are our estimates from the dose that saturates a face, whereas the calculation is for its best site. The 12 chances that H₂ or CH₄ reacts at a collision with a metal were 1.6 decades off, too high in 12, which passes (rev-vdW-DF2 was 1.0 decades off, too high in 10, and passes). The 43 full layers' densities were 27% off, which misses. On metals the outcome was right for 42 of 43 molecules that react on heating, and 18 of 27 that leave whole, which misses. Another 5 of its slowest cases hadn't ended. No rate was checked for a precursor of Mo, Ru or Hf, on a native oxide, or for any precursor on a layer.", "In r²SCAN+rVV10, 39 bound states moved by 0.02 eV on average (1% of the binding), and by 0.2 eV at most. The tops of 34 fastest reactions moved by 0.11 eV (11% of the barrier): four were lower by 0.1 to 0.5 eV, and three were higher, the worst by 0.8 and 1.2 eV. Once a slower reaction's top fell by 0.5 eV, which made it the fastest. Both searches share their potentials and their rules for sites, so they can miss the same path.", "Outside the rates, energies are electronic ones, extrapolated to no smearing, with no zero-point, thermal or entropy terms and no spin–orbit coupling. They hold for this slab and coverage, and the slab's size wasn't varied for this case.", "The face is one ideal slab, without steps, defects or impurities other than any that its description names, and it carries one such molecule in each cell.", "These are calculated steps on ideal slabs, and no forecast of whether or where a film grows, even where the methods agree. A rule that we built on such steps called 22 of 50 published cases of selective deposition rightly (44%), where always saying “no selectivity” gets 25.", "Our H-terminated Si(100) is taken to keep all its H, but a dimer's loss of H₂ costs only 2.2 eV on average in r²SCAN+rVV10. So a hot face has some bare dimers, whose reactions are left out, and can outweigh those that are given."], "doubts": ["This is the flat monohydride, whereas a wafer that was last cleaned in HF is rougher and richer in H."], "binding": {"value": {"quantity": "adsorption energy, which is negative where it binds. With its sign turned it's the barrier to desorption, if none lies in the way of adsorption", "eV": {"r²SCAN+rVV10": -0.52, "HSE06-D3(BJ)": -0.69, "optB88-vdW": -0.71, "rev-vdW-DF2": -0.51, "ωB97M-V": -0.68}, "agreement": "The slab's 5 methods with dispersion agree on the sign, and span 0.20 eV, or 38% of r²SCAN+rVV10's value."}, "relaxed_poses_above_the_lowest_in_r²SCAN+rVV10_eV": "0.00, 0.01, 0.01, 0.04, 0.05, 0.07. These are the relaxations' own energies, before any search for a lower magnetic state.", "held_by": "no bond or hydrogen bond, going by distances", "shortest_distances_Å": {"its Hf to the face's H": 3.29}, "states": {"the surface alone": {"bonded_neighbours_Å": {"Si56": "H80 1.49, Si47 2.36, Si48 2.36, Si51 2.41", "H73": "Si49 1.49"}, "loewdin_charges_e": {"Si56": 0.15, "H73": -0.04, "mean of all atoms": 0.04}, "gap_eV": {"r²SCAN+rVV10": 1.69, "HSE06-D3(BJ)": 2.12}, "band_edges_from_the_vacuum_eV": {"r²SCAN+rVV10": {"highest_filled": -5.24, "lowest_empty": -3.56}, "HSE06-D3(BJ)": {"highest_filled": -5.49, "lowest_empty": -3.37}}, "dipole_e_Å": 0.04}, "the free molecule": {"bonded_neighbours_Å": {"Hf81": "12 C at 2.24 to 2.53", "H100": "C95 1.08"}, "loewdin_charges_e": {"Hf81": 1.3, "H100": 0.21, "mean of all atoms": 0.04}, "homo_lumo_gap_eV": {"r²SCAN+rVV10": 4.42, "HSE06-D3(BJ)": 5.3}}, "the bound molecule": {"bonded_neighbours_Å": {"Si56": "H80 1.49, Si47 2.35, Si48 2.36, Si51 2.41", "H73": "Si49 1.49", "Hf81": "12 C at 2.24 to 2.54", "H100": "C95 1.08"}, "loewdin_charges_e": {"Si56": 0.15, "H73": -0.07, "Hf81": 1.29, "H100": 0.19, "mean of all atoms": 0.04}, "gap_eV": {"r²SCAN+rVV10": 1.68, "HSE06-D3(BJ)": 2.11}, "dipole_e_Å": 0.11}}, "vibrations": {"method": "r²SCAN+rVV10, harmonic, with imaginary wavenumbers written as negative", "moving_atoms": "C12H16Hf", "zero_point_energy_less_the_reactants_eV": 0.01, "wavenumbers_per_cm": [3243, 3241, 3233, 3230, 3227, 3224, 3216, 3213, 3211, 3208, 3066, 3062, 3061, 3054, 2981, 2979, 1468, 1467, 1467, 1465, 1438, 1438, 1424, 1419, 1397, 1395, 1393, 1391, 1282, 1280, 1165, 1153, 1151, 1149, 1086, 1083, 1081, 1076, 1036, 1034, 1032, 1030, 917, 914, 913, 899, 864, 861, 860, 859, 828, 821, 813, 813, 806, 804, 645, 630, 629, 628, 618, 608, 527, 490, 472, 440, 293, 290, 284, 282, 252, 249, 237, 221, 199, 166, 159, 138, 134, 80, 62, 59, 47, 28, 22, 16, 10]}, "positions_Å": "Si47 -1.28 1.28 13.71; Si48 1.43 4.00 13.74; Si49 3.25 4.92 14.93; Si51 2.21 0.50 14.95; Si56 0.50 2.20 14.94; H73 2.92 5.31 16.33; H80 0.09 2.55 16.33; Hf81 1.57 5.70 19.31; C82 3.26 7.42 19.96; C83 3.43 7.20 18.57; C84 2.28 7.69 17.91; C85 1.40 8.20 18.89; C86 2.01 8.04 20.15; H87 3.97 7.16 20.73; H88 4.29 6.76 18.09; H89 2.10 7.66 16.85; H90 0.42 8.61 18.70; H91 1.57 8.32 21.10; C92 3.20 4.17 20.42; C93 1.92 3.65 20.73; C94 1.33 3.19 19.54; C95 2.25 3.41 18.49; C96 3.40 4.02 19.02; H97 3.90 4.60 21.12; H98 1.47 3.63 21.71; H99 0.34 2.77 19.44; H100 2.08 3.17 17.45; H101 4.28 4.30 18.47; C102 0.11 5.50 17.61; H103 0.54 5.47 16.60; H104 -0.57 6.36 17.63; H105 -0.50 4.59 17.72; C106 -0.01 5.93 20.88; H107 0.37 6.06 21.90; H108 -0.66 5.06 20.89; H109 -0.63 6.81 20.67"}, "reactions": [{"sort": "exchange of its Me with the face's Si–H", "equation": "Si–H* + HfCp₂Me₂ → Si–Hf(C₅H₅)₂Me* + CH₄", "reacting_bonds": {"where_the_path's_search_began": "at a SiH bonded to three Si, with that group's own hydrogen", "bonds_to_form": ["H80–C106", "Hf81–Si56"], "bonds_to_break": ["Si56–H80", "Hf81–C106"]}, "outcome": "One saddle was found on the path.", "values": [{"quantity": "barrier, from the bound molecule to the highest saddle", "eV": {"r²SCAN+rVV10": 0.94, "HSE06-D3(BJ)": 0.87, "optB88-vdW": 0.95, "rev-vdW-DF2": 0.87, "ωB97M-V": 1.15}, "agreement": "The slab's 5 methods with dispersion span 0.28 eV, or 30% of r²SCAN+rVV10's value."}, {"quantity": "energy of the highest saddle, from the reactants apart", "eV": {"r²SCAN+rVV10": 0.42, "HSE06-D3(BJ)": 0.18, "optB88-vdW": 0.24, "rev-vdW-DF2": 0.36, "ωB97M-V": 0.47}, "agreement": "The slab's 5 methods with dispersion agree on the sign, and span 0.29 eV, or 69% of r²SCAN+rVV10's value."}, {"quantity": "reaction energy with all the products on the surface, from the reactants apart", "eV": {"r²SCAN+rVV10": -1.18, "HSE06-D3(BJ)": -1.55, "optB88-vdW": -1.38, "rev-vdW-DF2": -1.21, "ωB97M-V": -1.34}, "agreement": "The slab's 5 methods with dispersion agree on the sign, and span 0.37 eV, or 31% of r²SCAN+rVV10's value."}, {"quantity": "reaction energy with the by-product in the gas, from the reactants apart", "eV": {"r²SCAN+rVV10": -1.0, "HSE06-D3(BJ)": -1.33, "optB88-vdW": -1.13, "rev-vdW-DF2": -1.02, "ωB97M-V": -1.13}, "agreement": "The slab's 5 methods with dispersion agree on the sign, and span 0.33 eV, or 33% of r²SCAN+rVV10's value."}, {"quantity": "desorption energy of the by-product, which includes the surface's relaxation afterwards, with no barrier searched for", "eV": {"r²SCAN+rVV10": 0.17, "HSE06-D3(BJ)": 0.22, "optB88-vdW": 0.26, "rev-vdW-DF2": 0.19, "ωB97M-V": 0.21}, "agreement": "The slab's 5 methods with dispersion agree on the sign, and span 0.09 eV, or 53% of r²SCAN+rVV10's value."}], "states": [{"state": "the path's start", "is": "a minimum", "energy_eV": -0.39, "lengths_Å": {"H80–C106": 2.77, "Hf81–Si56": 5.08, "Si56–H80": 1.48, "Hf81–C106": 2.25}, "bonded_neighbours_Å": {"Si56": "H80 1.48, Si47 2.35, Si48 2.35, Si51 2.40", "H80": "Si56 1.48", "Hf81": "12 C at 2.25 to 2.54", "C106": "H108 1.09, H107 1.09, H109 1.10, Hf81 2.25"}, "loewdin_charges_e": {"Si56": 0.15, "H80": -0.05, "Hf81": 1.29, "C106": -0.79, "mean of all atoms": 0.04}, "gap_eV": {"r²SCAN+rVV10": 1.68, "HSE06-D3(BJ)": 2.12}, "dipole_e_Å": 0.36}, {"state": "the saddle", "is": "a saddle", "energy_eV": 0.42, "lengths_Å": {"H80–C106": 1.54, "Hf81–Si56": 3.18, "Si56–H80": 1.75, "Hf81–C106": 2.47}, "angles_deg": {"Si56–H80–C106": 156, "Hf81–C106–H80": 54, "H80–Si56–Hf81": 34, "C106–Hf81–Si56": 68}, "imaginary_wavenumber_per_cm": 861, "bonded_neighbours_Å": {"Si56": "H80 1.75, Si48 2.39, Si47 2.39, Si51 2.43, Hf81 3.18", "H80": "Si56 1.75, Hf81 1.99", "Hf81": "H80 1.99, 12 C at 2.31 to 2.53, Si56 3.18", "C106": "H107 1.09, H108 1.09, H109 1.09, Hf81 2.47"}, "loewdin_charges_e": {"Si56": 0.02, "H80": 0.06, "Hf81": 1.13, "C106": -0.68, "mean of all atoms": 0.04}, "gap_eV": {"r²SCAN+rVV10": 1.68, "HSE06-D3(BJ)": 2.11}, "dipole_e_Å": 0.51}, {"state": "the path's end", "is": "a minimum", "energy_eV": -1.18, "lengths_Å": {"H80–C106": 1.09, "Hf81–Si56": 2.81, "Si56–H80": 5.67, "Hf81–C106": 5.82}, "bonded_neighbours_Å": {"Si56": "Si47 2.40, Si48 2.41, Si51 2.41, Hf81 2.81", "H80": "C106 1.09", "Hf81": "11 C at 2.23 to 2.53, Si56 2.81", "C106": "H109 1.09, H80 1.09, H108 1.09, H107 1.09"}, "loewdin_charges_e": {"Si56": -0.18, "H80": 0.19, "Hf81": 1.17, "C106": -0.64, "mean of all atoms": 0.04}, "gap_eV": {"r²SCAN+rVV10": 1.68, "HSE06-D3(BJ)": 2.11}, "dipole_e_Å": 0.64}, {"state": "the surface after the step", "is": "a minimum", "lengths_Å": {"Hf81–Si56": 2.81}, "bonded_neighbours_Å": {"Si56": "Si47 2.40, Si48 2.41, Si51 2.41, Hf81 2.81", "Hf81": "11 C at 2.23 to 2.53, Si56 2.81"}, "loewdin_charges_e": {"Si56": -0.18, "Hf81": 1.17, "mean of all atoms": 0.04}, "gap_eV": {"r²SCAN+rVV10": 1.68, "HSE06-D3(BJ)": 2.11}, "band_edges_from_the_vacuum_eV": {"r²SCAN+rVV10": {"highest_filled": -4.31, "lowest_empty": -2.64}, "HSE06-D3(BJ)": {"highest_filled": -4.54, "lowest_empty": -2.43}}, "dipole_e_Å": 0.65}, {"state": "the leaving gas", "is": "a molecule of CH₄", "lengths_Å": {"H80–C106": 1.09}, "bonded_neighbours_Å": {"H80": "C106 1.09", "C106": "H108 1.09, H80 1.09, H109 1.09, H107 1.09"}, "loewdin_charges_e": {"H80": 0.21, "C106": -0.65, "mean of all atoms": 0.04}, "homo_lumo_gap_eV": {"r²SCAN+rVV10": 9.74, "HSE06-D3(BJ)": 10.18}}], "vibrations_at_its_top": {"method": "r²SCAN+rVV10, harmonic, with imaginary wavenumbers written as negative", "moving_atoms": "C12H17HfSi", "zero_point_energy_less_the_reactants_eV": 0.07, "wavenumbers_per_cm": [3256, 3252, 3248, 3247, 3231, 3227, 3218, 3214, 3213, 3201, 3124, 3115, 3094, 3066, 3000, 2976, 1576, 1473, 1470, 1467, 1466, 1464, 1463, 1454, 1450, 1404, 1400, 1393, 1390, 1284, 1283, 1186, 1174, 1154, 1151, 1088, 1083, 1082, 1079, 1037, 1036, 1031, 1028, 975, 936, 933, 931, 924, 865, 862, 861, 858, 842, 837, 831, 821, 817, 812, 804, 677, 636, 630, 629, 625, 620, 585, 449, 396, 392, 369, 359, 323, 317, 305, 298, 293, 287, 272, 254, 248, 241, 216, 205, 149, 125, 73, 67, 57, 48, 37, 29, 27, -867]}, "positions_Å": {"the saddle": "Si47 -1.23 1.30 13.76; Si48 1.41 3.97 13.81; Si51 2.21 0.46 14.95; Si56 0.51 2.19 15.14; H80 -0.66 2.54 16.39; Hf81 0.06 2.81 18.23; C82 -1.14 5.00 18.58; C83 -0.66 4.59 19.84; C84 0.76 4.62 19.80; C85 1.14 5.08 18.52; C86 -0.03 5.28 17.75; H87 -2.18 5.09 18.30; H88 -1.26 4.31 20.69; H89 1.43 4.37 20.60; H90 2.15 5.22 18.18; H91 -0.07 5.63 16.73; C92 0.29 1.47 20.30; C93 -1.09 1.46 19.96; C94 -1.23 0.70 18.78; C95 0.05 0.28 18.36; C96 0.99 0.74 19.32; H97 0.73 1.95 21.17; H98 -1.89 1.91 20.52; H99 -2.16 0.50 18.27; H100 0.27 -0.31 17.49; H101 2.05 0.57 19.30; C102 2.31 2.65 17.70; H103 2.65 3.37 16.95; H104 2.65 1.67 17.38; H105 2.86 2.89 18.62; C106 -2.06 2.80 16.97; H107 -2.43 1.91 16.45; H108 -2.24 3.67 16.34; H109 -2.67 2.91 17.88", "the surface after the step": "Si47 -1.22 1.30 13.81; Si48 1.41 3.93 13.79; Si51 2.25 0.48 14.91; Si56 0.55 2.17 15.19; Hf81 0.39 2.57 17.96; C82 -1.50 4.02 17.25; C83 -1.66 3.79 18.62; C84 -0.57 4.39 19.30; C85 0.24 5.04 18.33; C86 -0.32 4.80 17.07; H87 -2.14 3.64 16.46; H88 -2.46 3.23 19.08; H89 -0.41 4.39 20.37; H90 1.14 5.60 18.53; H91 0.06 5.16 16.13; C92 0.90 0.98 19.86; C93 -0.50 1.19 19.84; C94 -1.01 0.65 18.63; C95 0.08 0.10 17.91; C96 1.25 0.30 18.67; H97 1.58 1.29 20.64; H98 -1.08 1.68 20.61; H99 -2.04 0.65 18.31; H100 0.02 -0.42 16.97; H101 2.25 0.01 18.39; C102 2.53 3.09 18.33; H103 2.87 3.99 17.81; H104 3.17 2.26 18.01; H105 2.74 3.25 19.40"}}, {"sort": "a swap of its Me for the hydrogen of the face's Si–H", "equation": "Si–H* + HfCp₂Me₂ → Si–Me* + HfH(C₅H₅)₂Me", "reacting_bonds": {"where_the_path's_search_began": "at a SiH bonded to three Si", "bonds_to_form": ["Si55–C106", "Hf81–H79"], "bonds_to_break": ["Si55–H79"], "bonds_free_to_break_or_stay": ["Hf81–C106"]}, "outcome": "One saddle was found on the path.", "values": [{"quantity": "barrier, from the bound molecule to the highest saddle", "eV": {"r²SCAN+rVV10": 1.1, "HSE06-D3(BJ)": 1.01, "optB88-vdW": 1.12, "rev-vdW-DF2": 1.04, "ωB97M-V": 1.19}, "agreement": "The slab's 5 methods with dispersion span 0.18 eV, or 16% of r²SCAN+rVV10's value."}, {"quantity": "energy of the highest saddle, from the reactants apart", "eV": {"r²SCAN+rVV10": 0.58, "HSE06-D3(BJ)": 0.32, "optB88-vdW": 0.41, "rev-vdW-DF2": 0.53, "ωB97M-V": 0.51}, "agreement": "The slab's 5 methods with dispersion agree on the sign, and span 0.26 eV, or 45% of r²SCAN+rVV10's value."}, {"quantity": "reaction energy with all the products on the surface, from the reactants apart", "eV": {"r²SCAN+rVV10": -0.64, "HSE06-D3(BJ)": -0.86, "optB88-vdW": -0.83, "rev-vdW-DF2": -0.65, "ωB97M-V": -0.82}, "agreement": "The slab's 5 methods with dispersion agree on the sign, and span 0.22 eV, or 34% of r²SCAN+rVV10's value."}, {"quantity": "reaction energy with the by-product in the gas, from the reactants apart", "eV": {"r²SCAN+rVV10": -0.15, "HSE06-D3(BJ)": -0.23, "optB88-vdW": -0.17, "rev-vdW-DF2": -0.18, "ωB97M-V": -0.19}, "agreement": "The slab's 5 methods with dispersion agree on the sign, and span 0.08 eV, or 53% of r²SCAN+rVV10's value."}, {"quantity": "desorption energy of the by-product, which includes the surface's relaxation afterwards, with no barrier searched for", "eV": {"r²SCAN+rVV10": 0.48, "HSE06-D3(BJ)": 0.63, "optB88-vdW": 0.66, "rev-vdW-DF2": 0.47, "ωB97M-V": 0.63}, "agreement": "The slab's 5 methods with dispersion agree on the sign, and span 0.19 eV, or 40% of r²SCAN+rVV10's value."}], "states": [{"state": "the saddle", "is": "a saddle", "energy_eV": 0.58, "lengths_Å": {"Si55–C106": 2.33, "Hf81–H79": 1.96, "Si55–H79": 1.58, "Hf81–C106": 2.49}, "angles_deg": {"H79–Si55–C106": 85, "Hf81–C106–Si55": 79, "Si55–H79–Hf81": 119, "C106–Hf81–H79": 74}, "imaginary_wavenumber_per_cm": 157, "bonded_neighbours_Å": {"Si55": "H79 1.58, C106 2.33, Si42 2.38, Si47 2.43, Si54 2.48, Hf81 3.05", "H79": "Si55 1.58, Hf81 1.96", "Hf81": "H79 1.96, 12 C at 2.32 to 2.55, Si55 3.05", "C106": "H107 1.09, H108 1.10, H109 1.10, Si55 2.33, Hf81 2.49"}, "loewdin_charges_e": {"Si55": 0.3, "H79": -0.09, "Hf81": 1.14, "C106": -0.75, "mean of all atoms": 0.04}, "gap_eV": {"r²SCAN+rVV10": 1.64, "HSE06-D3(BJ)": 2.06}, "dipole_e_Å": 0.54}, {"state": "the path's end", "is": "a minimum", "energy_eV": -0.64, "lengths_Å": {"Si55–C106": 1.89, "Hf81–H79": 1.84, "Si55–H79": 3.62, "Hf81–C106": 4.67}, "bonded_neighbours_Å": {"Si55": "C106 1.89, Si47 2.36, Si42 2.36, Si54 2.42", "H79": "Hf81 1.84", "Hf81": "H79 1.84, 11 C at 2.24 to 2.53", "C106": "H108 1.09, H107 1.09, H109 1.09, Si55 1.89"}, "loewdin_charges_e": {"Si55": 0.37, "H79": -0.27, "Hf81": 1.17, "C106": -0.72, "mean of all atoms": 0.04}, "gap_eV": {"r²SCAN+rVV10": 1.67, "HSE06-D3(BJ)": 2.1}, "dipole_e_Å": 0.54}, {"state": "the surface after the step", "is": "a minimum", "lengths_Å": {"Si55–C106": 1.89}, "bonded_neighbours_Å": {"Si55": "C106 1.89, Si42 2.36, Si47 2.36, Si54 2.41", "C106": "H108 1.09, H107 1.09, H109 1.09, Si55 1.89"}, "loewdin_charges_e": {"Si55": 0.37, "C106": -0.72, "mean of all atoms": 0.04}, "gap_eV": {"r²SCAN+rVV10": 1.68, "HSE06-D3(BJ)": 2.11}, "band_edges_from_the_vacuum_eV": {"r²SCAN+rVV10": {"highest_filled": -5.08, "lowest_empty": -3.4}, "HSE06-D3(BJ)": {"highest_filled": -5.33, "lowest_empty": -3.22}}, "dipole_e_Å": 0.15}]}, {"sort": "scission of its Hf–Me bond", "equation": "HfCp₂Me₂ → Hf(C₅H₅)₂Me* + Me*, opening one of the face's Si–Si bonds", "reacting_bonds": {"where_the_path's_search_began": "with the molecule's Hf brought to a SiH bonded to three Si, and its C to a SiH bonded to three Si, across the bond between those", "bonds_to_form": ["Hf81–Si49", "C102–Si52"], "bonds_to_break": ["Hf81–C102", "Si49–Si52"]}, "outcome": "One saddle was found on the path. Another proposed path has a saddle 0.38 eV lower in r²SCAN+rVV10, but was passed over, as its product was poorer or its other stages higher or not found.", "values": [{"quantity": "barrier, from the bound molecule to the highest saddle", "eV": {"r²SCAN+rVV10": 2.06, "HSE06-D3(BJ)": 2.0, "optB88-vdW": 2.04, "rev-vdW-DF2": 1.97, "ωB97M-V": 2.17}, "agreement": "The slab's 5 methods with dispersion span 0.20 eV, or 10% of r²SCAN+rVV10's value."}, {"quantity": "energy of the highest saddle, from the reactants apart", "eV": {"r²SCAN+rVV10": 1.54, "HSE06-D3(BJ)": 1.31, "optB88-vdW": 1.33, "rev-vdW-DF2": 1.46, "ωB97M-V": 1.49}, "agreement": "The slab's 5 methods with dispersion agree on the sign, and span 0.23 eV, or 15% of r²SCAN+rVV10's value."}, {"quantity": "reaction energy with all the products on the surface, from the reactants apart", "eV": {"r²SCAN+rVV10": -0.44, "HSE06-D3(BJ)": -0.75, "optB88-vdW": -0.66, "rev-vdW-DF2": -0.44, "ωB97M-V": -0.69}, "agreement": "The slab's 5 methods with dispersion agree on the sign, and span 0.31 eV, or 70% of r²SCAN+rVV10's value."}], "states": [{"state": "the saddle", "is": "a saddle", "energy_eV": 1.54, "lengths_Å": {"Hf81–Si49": 3.42, "C102–Si52": 2.25, "Hf81–C102": 2.72, "Si49–Si52": 2.39}, "angles_deg": {"C102–Hf81–Si49": 60, "Si52–Si49–Hf81": 84, "Hf81–C102–Si52": 105, "Si49–Si52–C102": 84}, "imaginary_wavenumber_per_cm": 348, "bonded_neighbours_Å": {"Si49": "H73 1.53, Si41 2.34, Si48 2.36, Si52 2.39", "Si52": "H76 1.50, C102 2.25, Si49 2.39, Si43 2.40, Si44 2.52", "Hf81": "H73 2.06, H105 2.25, 12 C at 2.29 to 2.72", "C102": "H104 1.09, H103 1.10, H105 1.11, Si52 2.25, Hf81 2.72"}, "loewdin_charges_e": {"Si49": 0.21, "Si52": 0.3, "Hf81": 1.2, "C102": -0.79, "mean of all atoms": 0.04}, "gap_eV": {"r²SCAN+rVV10": 1.35, "HSE06-D3(BJ)": 1.76}, "dipole_e_Å": 0.87, "other_bonds_since_the_reactants": "H73–Hf81 and Hf81–H105 formed"}, {"state": "the path's end", "is": "a minimum", "energy_eV": -0.44, "lengths_Å": {"Hf81–Si49": 2.87, "C102–Si52": 1.87, "Hf81–C102": 4.35, "Si49–Si52": 4.42}, "bonded_neighbours_Å": {"Si49": "H73 1.52, Si41 2.38, Si48 2.42, Hf81 2.87", "Si52": "H76 1.50, C102 1.87, Si43 2.34, Si44 2.36", "Hf81": "11 C at 2.23 to 2.54, Si49 2.87", "C102": "H105 1.09, H104 1.09, H103 1.09, Si52 1.87"}, "loewdin_charges_e": {"Si49": -0.15, "Si52": 0.47, "Hf81": 1.18, "C102": -0.73, "mean of all atoms": 0.04}, "gap_eV": {"r²SCAN+rVV10": 1.72, "HSE06-D3(BJ)": 2.15}, "dipole_e_Å": 0.8}]}], "other_sorts_that_were_searched": [{"sort": "exchange of its C₅H₅ with the face's Si–H", "equation": "Si–H* + HfCp₂Me₂ → Si–Hf(C₅H₅)Me₂* + CpH", "outcome": "The potential ranked it behind those above, so DFT didn't follow it."}], "rates": {"about": "Rates are by transition-state theory, from each named method's energies on r²SCAN+rVV10's structures, with a value for each temperature. The spread is the range of the methods' logarithms. rev-vdW-DF2 and optB88-vdW are close kin, so their agreement shows little. Gases are ideal, with their translation, rigid rotation, symmetry number and spin. Calculated vibrations are r²SCAN+rVV10's harmonic ones, of the whole molecule and of the surface's light atoms that it engages. A small imaginary one counts as real, and any under 50 cm⁻¹ is raised to that. Estimated vibrations come from a rule of ours, which turns a gas's rigid motions into soft vibrations and is fitted to calculated ones, so their prefactors are only typical ones. On 919 calculated states, most of them outside that fit, it misses the free energy's thermal part by 12% on average (about 13-fold in a rate at 280 °C), and by far more with bulky ligands, so it's shifted to match a like calculated state where there is one. Every site is taken to cover 0.2 nm², to match the calculated one, to ignore its neighbours and to trap each molecule that strikes it while it's empty. Desorption follows from that by detailed balance. “At once” marks a constant over kT/h, about 10¹³ s⁻¹, where this theory fails and no spread is given. A reaction's rate is how fast an unreacted site is converted for good, if that were its only reaction. A product can fall back until its by-product leaves, or until a further step uses it up, which is assumed to take a second. Only the time that a site spends unreacted is counted, so a rate can exceed that step's. The rate includes the wait for a molecule, so it can't exceed the collisions, and methods that all reach that limit may still differ on the barrier. Tunnelling, other conformers and a weakly bound molecule's free gliding are left out, so the spread isn't the whole error. These are single steps on an ideal face, and not rates of growth.", "celsius": [150, 250, 350, 450], "gas_pressure_Pa": 10, "log10_collisions_with_a_site_per_second": [4.1, 4.1, 4.1, 4.0], "the_whole_molecule": {"vibrations": "calculated", "entropy_of_adsorption_J_per_mol_K_at_250_C_and_1_bar": -183, "desorption": {"log10_rate_constant_per_second": {"r²SCAN+rVV10": [12.4, "at once", "at once", "at once"], "rev-vdW-DF2": [12.6, "at once", "at once", "at once"], "optB88-vdW": [10.2, 11.6, 12.5, 13.2], "HSE06-D3(BJ)": [10.5, 11.8, 12.7, "at once"], "ωB97M-V": [10.5, 11.9, 12.8, "at once"], "spread": [2.4, null, null, null]}}, "log10_share_of_sites_taken_if_it_did_not_react": {"r²SCAN+rVV10": [-8.3, -9.3, -10.0, -10.4], "rev-vdW-DF2": [-8.4, -9.4, -10.1, -10.5], "optB88-vdW": [-6.1, -7.5, -8.5, -9.1], "HSE06-D3(BJ)": [-6.3, -7.7, -8.6, -9.3], "ωB97M-V": [-6.4, -7.8, -8.7, -9.3], "spread": [2.3, 1.9, 1.6, 1.4]}}, "reactions": [{"equation": "Si–H* + HfCp₂Me₂ → Si–Hf(C₅H₅)₂Me* + CH₄", "vibrations": "calculated", "over_its_transition_state_from_the_bound_molecule": {"log10_prefactor_per_second_at_250_C": 11.3, "arrhenius_activation_energy_eV_at_250_C": {"r²SCAN+rVV10": 0.96, "rev-vdW-DF2": 0.89, "optB88-vdW": 0.98, "HSE06-D3(BJ)": 0.89, "ωB97M-V": 1.18}, "log10_rate_constant_per_second": {"r²SCAN+rVV10": [-0.2, 2.0, 3.5, 4.6], "rev-vdW-DF2": [0.6, 2.7, 4.1, 5.1], "optB88-vdW": [-0.3, 1.9, 3.4, 4.5], "HSE06-D3(BJ)": [0.6, 2.7, 4.1, 5.1], "ωB97M-V": [-2.7, 0.0, 1.8, 3.1], "spread": [3.3, 2.7, 2.3, 2.0]}}, "log10_reverse_rate_constant_per_second": {"r²SCAN+rVV10": [-9.0, -5.6, -3.3, -1.6], "rev-vdW-DF2": [-8.6, -5.3, -3.1, -1.4], "optB88-vdW": [-9.4, -5.9, -3.6, -1.9], "HSE06-D3(BJ)": [-10.6, -6.9, -4.4, -2.6], "ωB97M-V": [-11.6, -7.7, -5.1, -3.2], "spread": [3.0, 2.4, 2.0, 1.8]}, "desorption_of_its_by_product": {"log10_prefactor_per_second_at_250_C": 12.6, "arrhenius_activation_energy_eV_at_250_C": {"r²SCAN+rVV10": 0.07, "rev-vdW-DF2": 0.08, "optB88-vdW": 0.15, "HSE06-D3(BJ)": 0.11, "ωB97M-V": 0.1}, "log10_rate_constant_per_second": {"r²SCAN+rVV10": [11.7, 11.9, 12.0, 12.0], "rev-vdW-DF2": [11.6, 11.8, 11.9, 12.0], "optB88-vdW": [10.8, 11.1, 11.3, 11.5], "HSE06-D3(BJ)": [11.2, 11.5, 11.6, 11.7], "ωB97M-V": [11.3, 11.6, 11.7, 11.8], "spread": [0.9, 0.8, 0.7, 0.5]}}, "log10_chance_that_a_colliding_molecule_reacts_before_it_leaves": {"r²SCAN+rVV10": [-12.6, -11.4, -10.5, -9.9], "rev-vdW-DF2": [-11.9, -10.9, -10.1, -9.5], "optB88-vdW": [-10.5, -9.7, -9.1, -8.7], "HSE06-D3(BJ)": [-9.8, -9.1, -8.6, -8.3], "ωB97M-V": [-13.3, -11.9, -11.0, -10.3], "spread": [3.5, 2.8, 2.4, 2.0]}, "log10_rate_per_site_per_second_if_it_were_the_only_reaction": {"r²SCAN+rVV10": [-8.5, -7.3, -6.5, -5.9], "rev-vdW-DF2": [-7.8, -6.8, -6.0, -5.5], "optB88-vdW": [-6.4, -5.6, -5.1, -4.7], "HSE06-D3(BJ)": [-5.7, -5.0, -4.6, -4.2], "ωB97M-V": [-9.1, -7.8, -6.9, -6.3], "spread": [3.4, 2.8, 2.3, 2.1]}}, {"equation": "Si–H* + HfCp₂Me₂ → Si–Me* + HfH(C₅H₅)₂Me", "vibrations": "calculated and estimated", "over_its_transition_state_from_the_bound_molecule": {"log10_prefactor_per_second_at_250_C": 10.8, "log10_rate_constant_per_second": {"r²SCAN+rVV10": [-2.8, -0.2, 1.5, 2.8], "rev-vdW-DF2": [-2.1, 0.3, 2.0, 3.2], "optB88-vdW": [-3.0, -0.3, 1.4, 2.7], "HSE06-D3(BJ)": [-1.7, 0.7, 2.3, 3.5], "ωB97M-V": [-3.9, -1.1, 0.8, 2.2], "spread": [2.2, 1.8, 1.5, 1.3]}}, "log10_rate_per_site_per_second_if_it_were_the_only_reaction": {"r²SCAN+rVV10": [-11.1, -9.5, -8.4, -7.6], "rev-vdW-DF2": [-10.6, -9.1, -8.1, -7.3], "optB88-vdW": [-9.1, -7.9, -7.0, -6.4], "HSE06-D3(BJ)": [-8.0, -7.0, -6.3, -5.8], "ωB97M-V": [-10.3, -8.9, -7.9, -7.1], "spread": [3.1, 2.5, 2.1, 1.8]}}, {"equation": "HfCp₂Me₂ → Hf(C₅H₅)₂Me* + Me*, opening one of the face's Si–Si bonds", "vibrations": "calculated and estimated", "over_its_transition_state_from_the_bound_molecule": {"log10_prefactor_per_second_at_250_C": 11.3, "log10_rate_constant_per_second": {"r²SCAN+rVV10": [-14.2, -9.3, -6.0, -3.6], "rev-vdW-DF2": [-13.1, -8.4, -5.2, -3.0], "optB88-vdW": [-14.0, -9.2, -5.9, -3.5], "HSE06-D3(BJ)": [-13.4, -8.7, -5.5, -3.2], "ωB97M-V": [-15.5, -10.4, -6.9, -4.4], "spread": [2.4, 2.0, 1.7, 1.4]}}, "log10_rate_per_site_per_second_if_it_were_the_only_reaction": {"r²SCAN+rVV10": [-22.5, -18.6, -16.0, -14.1], "rev-vdW-DF2": [-21.5, -17.8, -15.3, -13.6], "optB88-vdW": [-20.0, -16.7, -14.3, -12.7], "HSE06-D3(BJ)": [-19.7, -16.4, -14.1, -12.5], "ωB97M-V": [-21.9, -18.1, -15.6, -13.7], "spread": [2.8, 2.2, 1.9, 1.6]}}]}, "run_times": ["placing of the adsorbate's starts, by geometry alone: 5 s on 4 vCPUs (Intel Xeon).", "relaxations with a learned potential, and not DFT, 2 runs (109 atoms): 2 to 43 s each on one shared H100.", "anneals by molecular dynamics, and relaxations with a learned potential, and not DFT, 4 runs (83 to 109 atoms): 17 to 39 s each on one shared H100.", "search for poses with the learned potential PET-MAD-S 1.6.0 and D3 (109 atoms): 1,184 s on 16 vCPUs (Intel Xeon).", "r²SCAN+rVV10 relaxation, with the learned potential PET-MAD choosing the steps, 16 runs (80 to 109 atoms): 36 to 135 s each on 16 vCPUs (AMD EPYC, Intel Xeon).", "r²SCAN+rVV10 single point, with a search for lower electronic states, 20 runs (80 to 109 atoms): 51 to 374 s each on 16 vCPUs (AMD EPYC, Intel Xeon).", "r²SCAN+rVV10 relaxation of a molecule in the DFT code, with the learned potential PET-MAD choosing the steps (29 atoms): 40 s on 16 vCPUs (AMD EPYC).", "r²SCAN+rVV10 single point of a molecule in the DFT code, with a search for lower electronic states (29 atoms): 32 s on 16 vCPUs (AMD EPYC).", "search for the step's paths with the learned potential PET-MAD and D3(BJ), 4 runs (109 atoms): 1,974 to 4,558 s each on 32 vCPUs (AMD EPYC).", "first guesses at the step's saddles with the learned potential PET-MAD and D3(BJ), 4 runs (109 atoms): 269 to 466 s each on 16 vCPUs (AMD EPYC, Intel Xeon).", "searches for saddles and their ends with a learned potential, and not DFT, 12 runs (109 atoms): 15 to 415 s each on one shared H100.", "turning groups about their bonds, with no energies, 4 runs: 2 s each on 4 vCPUs (AMD EPYC).", "checks of the proposed structures with the learned potential PET-MAD and D3(BJ), 4 runs (109 atoms): 130 to 240 s each on 8 vCPUs (AMD EPYC).", "r²SCAN+rVV10 search for saddles and their ends in the DFT code, with the learned potential PET-MAD choosing the steps, 3 runs (109 atoms): 579 to 5,915 s each on 32 vCPUs (AMD EPYC, Intel Xeon).", "r²SCAN+rVV10 relaxation of a molecule in the DFT code, with the learned potential PET-MAD choosing the steps, 2 runs (5 to 26 atoms): 73 to 527 s each on 8 vCPUs (Intel Xeon).", "r²SCAN+rVV10 single point of a molecule in the DFT code, with a search for lower electronic states, 2 runs (5 to 26 atoms): 64 to 193 s each on 8 vCPUs (Intel Xeon).", "rev-vdW-DF2 single point of a molecule in the DFT code, with a search for lower electronic states (29 atoms): 27 s on 16 vCPUs (AMD EPYC).", "optB88-vdW single point of a molecule in the DFT code, with a search for lower electronic states (29 atoms): 31 s on 16 vCPUs (AMD EPYC).", "HSE06-D3(BJ) single point of a molecule in the DFT code, with a search for lower electronic states (29 atoms): 9 s on one H200.", "ωB97M-V single point of a molecule in the DFT code, with a search for lower electronic states (29 atoms): 23 s on one H200.", "rev-vdW-DF2 single point of a molecule in the DFT code, with a search for lower electronic states, 2 runs (5 to 26 atoms): 12 to 114 s each on 8 vCPUs (AMD EPYC, Intel Xeon).", "optB88-vdW single point of a molecule in the DFT code, with a search for lower electronic states, 2 runs (5 to 26 atoms): 12 to 123 s each on 8 vCPUs (AMD EPYC, Intel Xeon).", "HSE06-D3(BJ) single point of a molecule in the DFT code, with a search for lower electronic states (5 atoms): 12 s on 8 vCPUs (AMD EPYC).", "ωB97M-V single point of a molecule in the DFT code, with a search for lower electronic states (5 atoms): 29 s on 8 vCPUs (AMD EPYC).", "rev-vdW-DF2 single point, with a search for lower electronic states, 2 runs (80 to 109 atoms): 32 to 102 s each on 16 vCPUs (AMD EPYC, Intel Xeon).", "optB88-vdW single point, with a search for lower electronic states, 2 runs (80 to 109 atoms): 35 to 172 s each on 16 vCPUs (AMD EPYC, Intel Xeon).", "HSE06-D3(BJ) single point, with a search for lower electronic states (80 atoms): 20 s on one H200.", "ωB97M-V single point, with a search for lower electronic states (80 atoms): 55 s on one H100.", "rev-vdW-DF2 single points on 4 structures in the DFT code, with a search for lower electronic states, 2 runs (109 atoms): 184 to 251 s each on 16 vCPUs (AMD EPYC).", "optB88-vdW single points on 4 structures in the DFT code, with a search for lower electronic states, 2 runs (109 atoms): 203 to 329 s each on 16 vCPUs (AMD EPYC, Intel Xeon).", "HSE06-D3(BJ) single points on 4 structures in the DFT code, with a search for lower electronic states, 2 runs (109 atoms): 68 to 75 s each on one H100.", "ωB97M-V single points on 4 structures in the DFT code, with a search for lower electronic states, 2 runs (109 atoms): 179 to 207 s each on one H100.", "HSE06-D3(BJ) single point of a molecule in the DFT code, with a search for lower electronic states (26 atoms): 15 s on one H100.", "ωB97M-V single point of a molecule in the DFT code, with a search for lower electronic states (26 atoms): 22 s on one H100.", "rev-vdW-DF2 single points on 3 structures in the DFT code, with a search for lower electronic states (109 atoms): 184 s on 16 vCPUs (AMD EPYC).", "optB88-vdW single points on 3 structures in the DFT code, with a search for lower electronic states (109 atoms): 183 s on 16 vCPUs (AMD EPYC).", "HSE06-D3(BJ) single points on 3 structures in the DFT code, with a search for lower electronic states (109 atoms): 1,122 s on 16 vCPUs (AMD EPYC).", "ωB97M-V single points on 3 structures in the DFT code, with a search for lower electronic states (109 atoms): 6,518 s on 16 vCPUs (AMD EPYC).", "r²SCAN+rVV10 force constants by finite differences in the DFT code, 23 runs (29 to 109 atoms): 100 to 1,810 s each on 16 vCPUs (AMD EPYC, Intel Xeon).", "HSE06-D3(BJ) single point, with a search for lower electronic states (109 atoms): 455 s on 16 vCPUs (AMD EPYC).", "ωB97M-V single point, with a search for lower electronic states (109 atoms): 1,812 s on 16 vCPUs (AMD EPYC).", "r²SCAN+rVV10 force constants by finite differences in the DFT code (5 atoms): 135 s on 8 vCPUs (Intel Xeon)."]}